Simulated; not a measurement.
{"formula": "RhPt12Ga3", "space_group": "P4/mmm", "property": "relaxed structure and formation energy", "method": {"name": "r²SCAN", "program": "our DFT code", "known_error": "On alloys and other crystals with few anions or none in our tests, it missed measured formation enthalpies by 0.05 eV per atom and volumes by 1.5% on average. Its competing phases and elements may have used any of our builds. Put on one zero, their energies agreed within 0.13 meV per atom in nine of ten, but about one magnetic run in fifty ended in another state."}, "notes": ["A learned potential took the relaxation's first steps, and DFT finished it. No distortion of lower symmetry was looked for, except any that an order of spins or orbitals brings, so the crystal may be unstable against one.", "The values with spin–orbit coupling rest on a further run, with no atom moved and the spins started along c. All the others leave it out. In our tests on six compounds, our DFT code and VASP differed by 0.01 eV per atom on average in the coupling's effect on the formation energy.", "The hull is built from a list of measured and predicted phases of these elements, in the same method. Most of those were relaxed by a learned potential and then loosely by DFT, which in a few left the potential's cell as it was.", "In our tests the cohesive energies of 22 transition metals missed by 0.4 eV per atom on average, and a compound carries its elements' errors in proportion.", "The states at the Fermi level are averaged over about 0.1 eV.", "A label such as Pt1 counts that element's sites, in the structure's order.", "The formation energy is relative to fcc Rh, fcc Pt and α-Ga.", "Our list of phases has no other structure of this formula, so none was compared.", "The magnetic orders were compared without spin–orbit coupling, which is strong on Rh, and can change which is lowest.", "r²SCAN can give a metal moments that are too large, or that the real one lacks, and can choose the wrong order."], "values": {"formation_energy_eV_per_atom": -0.334, "energy_above_hull_meV_per_atom": 32, "cohesive_energy_eV_per_atom": 5.47, "band_gap_eV": 0.0, "states_at_fermi_level_per_eV_per_atom": 0.85, "unenhanced_sommerfeld_coefficient_mJ_per_K2_per_mol_of_atoms": 2.0, "density_g_per_cm3": 18.4, "volume_Å3_per_atom": 14.96, "magnetic_order": "ferromagnetic", "kind_of_order_is_decided_in_this_method": true, "net_moment_μB_per_formula_unit": 2.23, "formation_energy_with_spin_orbit_eV_per_atom": -0.312, "band_gap_with_spin_orbit_eV": 0.0, "states_at_fermi_level_with_spin_orbit_per_eV_per_atom": 0.82, "dimensions_of_bonding": 3, "is_polar": false, "nearest_neighbours_Å": {"Pt–Ga": 2.74, "Pt–Pt": 2.75, "Rh–Pt": 2.77}, "neighbours": {"Rh": "12 Pt at 2.77 Å [cuboctahedron]", "Pt1": "4 Rh at 2.77 Å and 8 Pt at 2.77 Å [cuboctahedron]", "Pt2, Pt3 and Pt5": "8 Pt at 2.75 to 2.77 Å and 4 Ga at 2.74 to 2.77 Å [cuboctahedron]", "Pt4": "8 Pt (2 at 2.75 and 6 at 2.77 Å), 2 Rh at 2.77 Å and 2 Ga at 2.78 Å [cuboctahedron]", "Ga1 and Ga2": "12 Pt at 2.74 to 2.78 Å [cuboctahedron]"}, "shortest_distances_of_other_pairs_Å": {"Ga–Ga": 3.87, "Rh–Rh": 3.92, "Rh–Ga": 3.93}, "lowest_mixture_of_other_formulas": [{"formula": "Pt3Ga", "space_group": "P4/mbm", "share_of_atoms": 0.75, "formation_energy_eV_per_atom": -0.48, "structure_is_from": "the Materials Project"}, {"formula": "RhPt3", "space_group": "I4/mmm", "share_of_atoms": 0.25, "formation_energy_eV_per_atom": -0.025, "structure_is_from": "the Materials Project"}], "energy_above_that_mixture_meV_per_atom": 32}, "structure": {"cell": {"a": 3.919, "c": 15.587}, "sites": [["Rh", "1a", 0, 0, 0], ["Pt", "1c", 0.5, 0.5, 0], ["Pt", "1d", 0.5, 0.5, 0.5], ["Pt", "2h", 0.5, 0.5, 0.2499], ["Pt", "4i", 0, 0.5, 0.1257], ["Pt", "4i", 0, 0.5, 0.3748], ["Ga", "1b", 0, 0, 0.5], ["Ga", "2g", 0, 0, 0.2519]], "relaxed_in": "r²SCAN", "before_relaxation": {"source": "a calculated one from the Alexandria database", "space_group": "P4/mmm", "cell": {"a": 3.952, "c": 15.725}, "sites": [["Rh", "1a", 0, 0, 0], ["Pt", "1c", 0.5, 0.5, 0], ["Pt", "1d", 0.5, 0.5, 0.5], ["Pt", "2h", 0.5, 0.5, 0.25], ["Pt", "4i", 0, 0.5, 0.1264], ["Pt", "4i", 0, 0.5, 0.3747], ["Ga", "1b", 0, 0, 0.5], ["Ga", "2g", 0, 0, 0.2514]]}}, "run_times": {"relaxation_and_ground_state": ["The learned potential PET-MAD, first guess at the structure, which DFT may not use (16 atoms): 15 s on 4 vCPUs (Intel Xeon).", "Our DFT code, r²SCAN single point, 4 runs (16 atoms): from 11 s (32 k-points, spin-polarised) to 47 s (200 k-points, spin-polarised, light settings) on 4 vCPUs (AMD EPYC), summing to 2.0 min.", "Our DFT code, r²SCAN single point, 12 runs (spin-polarised): from 6 s (16 atoms, 243 k-points, light settings) to 79 s (64 atoms, 64 k-points, light settings) on 16 vCPUs, summing to 7.4 min.", "Our DFT code, r²SCAN relaxation, 3 runs (spin-polarised): from 14 s (16 atoms, 196 k-points, 5 steps) to 35 s (32 atoms, 100 k-points, 4 steps) on 16 vCPUs, summing to 84 s.", "Our DFT code, r²SCAN single point with band energies (16 atoms, 1,152 k-points, bands at 111 k-points, spin-polarised): 83 s on 16 vCPUs (Intel Xeon).", "Our DFT code, r²SCAN single point with density of states (16 atoms, 98 k-points, 784-point k-mesh for the density of states, spin-polarised): 13 s on 16 vCPUs (AMD EPYC).", "Our DFT code, r²SCAN+SOC single point with density of states (16 atoms, 98 k-points, 784-point k-mesh for the density of states): 3.1 min on 16 vCPUs (Intel Xeon).", "Together these used 3.7 vCPU-hours."]}}